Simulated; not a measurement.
{"formula": "Mn2Fe4GeSi", "space_group": "P-4m2", "property": "magnetic ground state among collinear orders", "method": {"name": "r²SCAN", "program": "dft", "known_error": "On metals of V to Ni other than oxides and halides in our tests, it told rightly whether a magnet has a net moment or is an antiferromagnet in 82 of 96, made strong magnets' net moments 14% too large on average, and gave moments to 13 of 22 that have no magnetic order. Its competing phases and elements may have used any of our builds. Put on one zero, their energies agreed within 0.13 meV per atom in nine of ten, but about one magnetic run in fifty ended in another state."}, "notes": ["The moments are spins alone, and a site's is that within a sphere whose radius is about 0.4 of its atom's shortest bond.", "A label such as Fe1 counts that element's sites, in the structure's order.", "Moments that are too large can reverse the polarisation's sign, as they do in iron.", "r²SCAN puts the magnetic metals Cr, Fe and Co too low in energy beside many of their compounds, so one that has been made can seem unstable, most of all where that element is among its competing phases.", "In our tests r²SCAN made most magnetic metals' net moments too large, a few by over half. A weak moment can be several times too large, and even a large one may not be real."], "caution": "Some of these results are doubtful; see the notes after them.", "values": {"magnetic_order": "ferromagnetic", "kind_of_order_is_decided_in_this_method": true, "net_moment_μB_per_formula_unit": 15.3, "magnetisation_T": 1.86, "site_moments_μB": {"Mn": 2.91, "Fe1": 2.55, "Fe2": 2.52, "Fe3": 2.48, "Ge": -0.12, "Si": -0.13}, "spin_polarisation_at_fermi_level_percent": -9, "list_of_orders": [{"order": "parallel spins", "energy_meV_per_magnetic_atom": 0}, {"order": "spins opposed in half of the Fe2–Fe3 pairs at 2.49 Å, half of the Fe2–Mn pairs at 2.50 Å and all of the Fe3–Mn pairs at 3.27 Å", "energy_meV_per_magnetic_atom": 54}, {"order": "spins opposed in 1/4 of the Fe2–Fe3 pairs at 2.49 Å, 1/4 of the Fe2–Mn pairs at 2.50 Å and none of the Fe3–Mn pairs at 3.27 Å", "energy_meV_per_magnetic_atom": 59}, {"order": "spins opposed in 1/4 of the Fe2–Fe3 pairs at 2.49 Å, 1/4 of the Fe2–Mn pairs at 2.50 Å and half of the Fe3–Mn pairs at 3.27 Å", "energy_meV_per_magnetic_atom": 95}, {"order": "Fe opposed to Mn (spins opposed in none of the Fe2–Fe3 pairs at 2.49 Å, all of the Fe2–Mn pairs at 2.50 Å and all of the Fe3–Mn pairs at 3.27 Å)", "energy_meV_per_magnetic_atom": 138}, {"order": "spins opposed in all of the Fe2–Fe3 pairs at 2.49 Å, all of the Fe2–Mn pairs at 2.50 Å and none of the Fe3–Mn pairs at 3.27 Å", "energy_meV_per_magnetic_atom": 159}]}, "structure": {"cell": {"a": 3.779, "c": 6.72}, "sites": [["Mn", "2g", 0, 0.5, 0.2554], ["Fe", "1a", 0, 0, 0], ["Fe", "1c", 0.5, 0.5, 0.5], ["Fe", "2g", 0, 0.5, 0.7423], ["Ge", "1b", 0.5, 0.5, 0], ["Si", "1d", 0, 0, 0.5]], "relaxed_in": "r²SCAN", "starting_structure": "a calculated one from the Open Quantum Materials Database"}, "ground_state": {"method": "r²SCAN", "program": "dft", "energy_above_hull_meV_per_atom": 73}, "notes_on_the_results": {"notes": ["By their coarse meshes of k-points, the list's energies can be several meV off.", "The polarisation is averaged over about 0.1 eV, and is negative since it favours the minority spin.", "The crystal's relaxation moved far from the starting structure.", "This is the lowest state found from 23 collinear starts. The list's distances and energies, per Mn or Fe atom, are from rougher runs with fewer k-points, on the structure relaxed from parallel spins. One opposed order ends in a cell of another shape, which differs from this one by a strain of up to 12%, and lies 74 meV per Mn or Fe atom above this state. That isn't a coupling of the spins. An order that turns over less often, as with two layers up and two down, or unevenly, as with one spin in four, lies closer to parallel spins, at +42 meV per Mn or Fe atom with the full k-points, but isn't counted as the best other state. At least one more order whose period is longer than the shortest in its direction lies closer too, and isn't counted either. The list leaves out further states, from +59 up."]}}